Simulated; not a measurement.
{"formula": "SrAgCrSe3", "space_group": "P2_1/m", "property": "refractive index and optical absorption", "method": {"name": "r²SCAN by independent particles, moved to HSE06's gap, without excitons, local fields, phonons or spin–orbit coupling", "program": "dft", "known_error": "We have no test on magnets, and in our tests on 54 other crystals with direct gaps over 1.2 eV, it missed the refractive index measured below the gap by 3% on average."}, "notes": ["In a magnet one shift for all transitions is crude, and those within an ion's own shell, which colour many such crystals, are missing.", "HSE06 can open a false gap in a magnetic chalcogenide, pnictide or intermetallic compound of V, Cr, Fe, Co or Ni that is really a metal, or make a real gap far too wide: in one of our tests three times the measured one.", "The onsets share the error of HSE06's gap. In our tests on 44 magnetic insulators of 3d metals, HSE06 missed the measured gap, mostly an edge of absorption, by 0.7 eV on average, and was usually too wide.", "The remaining notes are on the crystal's structure and ground state.", "r²SCAN can choose the wrong magnetic order, or give one to a crystal that really has none."], "caution": "The crystal's structure or ground state is in some doubt; see the notes after the results.", "values": {"refractive_index_at_long_wavelengths": 2.98, "electronic_permittivity": 8.89, "refractive_index_at_589_nm": 3.58, "refractive_index_at_589_nm_by_polarisation": {"nearly perpendicular to the bc plane": 3.32, "at 8° from c": 3.68, "along b": 3.74}, "birefringence_at_long_wavelengths": 0.161, "birefringence_at_589_nm": 0.425, "abbe_number": null, "onset_of_direct_absorption_at_1_per_μm_eV": 1.41, "onset_above_band_gap_eV": 0.52, "onset_of_direct_absorption_at_10_per_μm_eV": 1.93, "direct_absorption_at_589_nm_per_μm": 21, "efficiency_of_an_ideal_solar_cell_0.5_μm_thick_by_direct_absorption_percent": 19.6}, "structure": {"cell": {"a": 7.674, "b": 3.991, "c": 9.308, "beta": 107.11}, "sites": [["Ag", "2e", 0.089, 0.25, 0.0967], ["Sr", "2e", 0.2301, 0.25, 0.7726], ["Cr", "2e", 0.6736, 0.25, 0.6487], ["Se", "2e", 0.1087, 0.25, 0.3789], ["Se", "2e", 0.5493, 0.25, 0.3678], ["Se", "2e", 0.7037, 0.25, 0.9499]], "relaxed_in": "r²SCAN", "starting_structure": "a calculated one from the Open Quantum Materials Database"}, "ground_state": {"method": "r²SCAN", "program": "dft", "energy_above_hull_meV_per_atom": 78, "magnetic_order": "ferromagnetic", "kind_of_order_is_decided_in_this_method": false}, "notes_on_the_results": {"notes": ["Every transition is moved up by 0.46 eV, which makes the least direct gap 1.01 eV, as in HSE06. The band gap in HSE06 is 0.89 eV, and without phonons nothing is absorbed between the two.", "The transition across r²SCAN's least direct gap, at Γ, is forbidden or nearly so: its Kane energy 2|p|²/m is under 0.01 eV. The first transition at that point whose mean Kane energy is 1 eV or more lies 0.95 eV higher.", "Direct absorption that is under 1 per μm, but can still matter in a thick piece, begins at the least direct gap of 1.01 eV.", "Some polarisation reaches 1 per μm at 1.13 eV, and at 1.64 eV all of them do, a spread of 0.51 eV. The first polarisation lies along b and the last at 25° from a, 90° apart.", "Up to 8 eV, the mean ε₂, smoothed by 0.1 eV, has peaks of 7.0 at 2.2 eV, 8.6 at 4.0 eV and 7.6 at 5.5 eV.", "Light of 589 nm lies above the direct gap, so the index there is the real part of a complex one, which we haven't tested and which can change fast with the wavelength. The mean index doesn't rise from 656 nm to 486, where it is 3.64 and 3.07, so it has no Abbe number.", "Sunlight (AM1.5G) offers 52.1 mA/cm² above the band gap of 0.89 eV, of which a film 500 nm thick on a mirror, with no reflection at its front, absorbs 35.8 by direct transitions. With only the radiative loss of a perfect absorber with that gap, a film's efficiency would be 19.6%.", "The remaining notes are on the crystal's structure and ground state.", "The magnetic order is undecided, since the lowest states are too close to rank with confidence.", "The gap depends on the order: in r²SCAN and on the same k-points, another state, with opposed spins and no net moment, has a gap that is 0.10 eV wider.", "Without a U, the gap in r²SCAN of a compound with moments on an open d shell can be several times too narrow."]}, "run_times": {"this_property": ["HSE06 single point with band energies, 2 runs (12 atoms, 30 k-points, bands at 9 k-points, spin-polarised): 49 to 62 s each on 16 vCPUs (AMD EPYC).", "PBEsol+U single point, 6 runs (12 atoms, 12 k-points, spin-polarised): 9 to 17 s each on 4 vCPUs (AMD EPYC), summing to 84 s.", "PBEsol+U search for the lowest filling of the orbitals (12 atoms, 12 k-points, spin-polarised, light settings): 8 s on 4 vCPUs (AMD EPYC).", "r²SCAN single point with independent-particle optics (12 atoms, 160 k-points, 80-point k-mesh for the optics, 166 bands, k·p interpolation between the k-points, spin-polarised): 70 s on 16 vCPUs (AMD EPYC).", "r²SCAN single point with independent-particle optics (12 atoms, 160 k-points, 1 k-point for the optics, 38 empty bands, spin-polarised): 44 s on 16 vCPUs (AMD EPYC).", "Together these used 66 vCPU-minutes."]}}